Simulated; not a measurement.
{"formula": "CrO2F2", "space_group": "P2_1/c", "property": "one free layer's structure and bands, and the energy to peel it off the crystal", "method": {"name": "r²SCAN+rVV10, with HSE06 for the gap that is marked so", "program": "dft", "known_error": "In our tests its exfoliation energies lay within the wide scatter of measurements for three crystals and 35% under the one measurement for a fourth, the gaps of 11 monolayers were on average a fifth narrower than tunnelling spectra give on a substrate (which itself narrows them), and the ionisation energies of three dichalcogenides were within 0.15 eV of the usual values on a substrate, so that with the narrow gaps their affinities came out 0.4 to 0.6 eV too large, while wide-gap BN's ionisation energy was 1.5 eV too small. Those tests were all without HSE06."}, "notes": ["Here k is in the reciprocal vectors of the layer's cell.", "The layer's values leave out spin–orbit coupling.", "The shortest contact between the crystal's layers is O–O.", "The layer was relaxed with about 14 Å of vacuum between its images, keeping its symmetry, and wasn't tested for distortions or unstable vibrations. Its cell is converged to about 0.3% by its stress, with any steps made between relaxations in fixed cells.", "The space group and the ground state are the bulk crystal's, as are the sizes of the errors in the later notes, though their warnings about the method hold for the layer too.", "The remaining notes are on the crystal's structure and ground state.", "In a chromate or an alkali metal's vanadate, the gap in r²SCAN+rVV10 can be too wide, as four were by 15 to 23% in our tests."], "caution": "Some of these results are doubtful; see the notes after them.", "structure": {"free_layer": {"layer_group_in_its_standard_setting": "p2_1/b11", "cell": {"a": 4.829, "b": 8.753, "gamma": 90.0}, "columns": ["element", "x", "y", "height_Å"], "atoms": [["Cr", 0.0515, 0.3676, -1.14], ["Cr", 0.4485, 0.8676, -1.14], ["Cr", 0.5515, 0.1324, 1.14], ["Cr", 0.9485, 0.6324, 1.14], ["O", 0.6196, 0.7959, -2.291], ["O", 0.8804, 0.2959, -2.291], ["O", 0.1813, 0.9304, -1.798], ["O", 0.3187, 0.4304, -1.798], ["O", 0.6813, 0.5696, 1.798], ["O", 0.8187, 0.0696, 1.798], ["O", 0.1196, 0.7041, 2.291], ["O", 0.3804, 0.2041, 2.291], ["F", 0.6458, 0.0401, -0.867], ["F", 0.8542, 0.5401, -0.867], ["F", 0.1718, 0.2045, -0.279], ["F", 0.3282, 0.7045, -0.279], ["F", 0.6718, 0.2955, 0.279], ["F", 0.8282, 0.7955, 0.279], ["F", 0.1458, 0.4599, 0.867], ["F", 0.3542, 0.9599, 0.867]], "relaxed_in": "r²SCAN+rVV10"}, "bulk_crystal": {"cell": {"a": 5.717, "b": 4.853, "c": 8.823, "beta": 93.06}, "sites": [["Cr", "4e", 0.1924, 0.0574, 0.3749], ["O", "4e", 0.3049, 0.1755, 0.9409], ["O", "4e", 0.3969, 0.6126, 0.8133], ["F", "4e", 0.0456, 0.1759, 0.2056], ["F", "4e", 0.1527, 0.6398, 0.0474]], "relaxed_in": "r²SCAN+rVV10", "starting_structure": "a measured one from the Crystallography Open Database"}}, "values": {"exfoliation_energy_meV_per_Å2": 16.5, "exfoliation_energy_meV_per_atom": 35, "layer_band_gap_eV": 3.11, "layer_gap_is_direct": null, "layer_least_direct_gap_eV": 3.11, "layer_least_direct_gap_at": "a point near k = (0.23, 0.13)", "layer_band_gap_hse06_eV": 4.46, "layer_ionisation_energy_eV": 9.26, "layer_electron_affinity_eV": 6.15, "layer_magnetic_order": "none", "layer_thickness_between_outermost_nuclei_Å": 4.58, "layer_strain_when_freed_percent": {"least": -0.8, "greatest": -0.5}, "layer_spacing_in_the_crystal_Å": 5.71, "shortest_contact_between_layers_Å": 2.88}, "ground_state": {"method": "r²SCAN+rVV10", "program": "dft", "energy_above_hull_meV_per_atom": 115, "magnetic_order": "none"}, "notes_on_the_results": {"notes": ["The layer's gap comes out indirect, with its valence top at Γ and its conduction bottom at a point near k = (0.23, 0.2), but by under 0.1 eV, too little for the method to settle.", "In HSE06, by the DFT code, at the same positions and without spin–orbit coupling, the layer's gap is 4.46 eV, direct or nearly so. The crystal's gap in HSE06 is 4.21 eV.", "The remaining notes are on the crystal's structure and ground state.", "Started from a learned potential's guess instead, DFT relaxes the crystal into another form, with space group P2_1/c and 13.88 Å³ per atom, which is 10 meV per atom lower, and which the energy above the hull doesn't count."]}, "run_times": {"this_property": ["r²SCAN+rVV10 single point, 6 runs (20 atoms, 75 k-points): 7 to 10 s each on 16 vCPUs (AMD EPYC), summing to 52 s.", "r²SCAN+rVV10 single point, 2 runs (20 atoms, 15 k-points, cell with vacuum): 33 to 62 s each on 4 vCPUs (AMD EPYC).", "r²SCAN+rVV10 relaxation in a fixed cell, 4 runs (20 atoms, 15 k-points, cell with vacuum): from 44 s (4 steps) to 2.7 min (9 steps) on 16 vCPUs (AMD EPYC), summing to 5.9 min.", "r²SCAN+rVV10 single point with band energies, 2 runs (20 atoms, 15 k-points, cell with vacuum): 24 s (bands at 64 k-points) and 24 s (bands at 28 k-points) on 16 vCPUs (AMD EPYC).", "HSE06 single point with band energies (20 atoms, 8 k-points, bands at 4 k-points, cell with vacuum): 2.3 min on 32 vCPUs (AMD EPYC).", "HSE06 single point with band energies (20 atoms, 48 k-points, bands at 3 k-points): 2.0 min on 16 vCPUs (AMD EPYC).", "Together these used 3.9 vCPU-hours."]}}